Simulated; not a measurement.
{"formula": "CuCo2O4", "space_group": "Imma", "property": "band gap", "method": {"name": "HSE06, without phonons or spin–orbit coupling", "program": "dft", "known_error": "In our tests on 44 magnetic insulators of 3d metals, HSE06 missed the measured gap, mostly an edge of absorption, by 0.7 eV on average, and was usually too wide."}, "notes": ["The least direct gap is taken within one spin.", "HSE06 can hold up moments and open a false gap in a compound that is really a metal, as many with one d electron or a mixed valence are.", "Coordinates of k are in the reciprocal axes of the conventional cell.", "The remaining notes are on the crystal's structure and ground state.", "r²SCAN binds monovalent Cu in oxides too weakly against divalent Cu and the metal, by about 0.1 eV for each Cu atom in our test against measurement. So it makes Cu₂O unstable against CuO and Cu, though the real one is stable.", "r²SCAN+U can choose the wrong magnetic order, or give one to a crystal that really has none."], "caution": "Some of these results are doubtful; see the notes after them.", "structure": {"cell": {"a": 5.742, "b": 5.798, "c": 8.225}, "sites": [["Cu", "4a", 0, 0, 0], ["Co", "4c", 0.25, 0.25, 0.25], ["Co", "4e", 0, 0.25, 0.6247], ["O", "8h", 0, 0.0304, 0.2421], ["O", "8i", 0.2317, 0.25, 0.0186]], "relaxed_in": "r²SCAN+U (U = 2.3 eV on Co)", "starting_structure": "a calculated one from the Materials Project"}, "values": {"band_gap_eV": 0.93, "gap_type": "indirect", "valence_top_at": "zone-boundary point k = (0.5, 0, 0.5)", "conduction_bottom_at": "zone-boundary point k = (0, 0, 1)", "least_direct_gap_eV": 1.06, "least_direct_gap_at": "zone-boundary point k = (0, 0, 1)", "sizes_of_the_largest_moments_within_atomic_spheres_μB": {"Co": 2.55, "Cu": 1.08, "O": 0.33}}, "measured": ["Measured on CuCo2O4 (spinel, Fd-3m): optical gap 1.38 eV (powder, direct transition, 32 nm crystallites, diffuse reflectance)."], "ground_state": {"method": "r²SCAN+U", "program": "dft", "energy_above_hull_meV_per_atom": 37, "band_gap_eV": 0.0, "magnetic_order": "ferromagnetic"}, "notes_on_the_results": {"notes": ["Both edges belong to the minority spin.", "HSE06's state is the lower of two that were found with the d or f orbitals filled differently, by 51 meV per atom.", "The structure was relaxed as a metal's, since r²SCAN+U leaves it no gap.", "The remaining notes are on the crystal's structure and ground state.", "One compound that might be among its lowest competing phases, Cu₅Co₁₉O₃₂ (structure by analogy, space group R3m, with 56 atoms in its primitive cell), went uncalculated, so the energy above the hull may be too low.", "Another structure of this formula, one from the Materials Project in space group I4_1/amd, lies 18 meV per atom below the crystal.", "The crystal comes out as a metal with its U, which suits insulators: a U favours moments, and an order of charges or orbitals that would open a gap can be missed."]}, "run_times": {"this_property": ["HSE06 single point with band energies, 3 runs (14 atoms, 5×5×5 k-mesh, spin-polarised): from 2.0 min to 2.7 min (both of those: bands at 4 k-points) on 16 vCPUs (Intel Xeon), summing to 6.8 min.", "PBEsol+U single point, 6 runs (14 atoms, 16 k-points, spin-polarised): 7 to 22 s each on 4 vCPUs (Intel Xeon), summing to 68 s.", "PBEsol+U search for the lowest filling of the orbitals (14 atoms, 16 k-points, spin-polarised, light settings): 1.9 min on 4 vCPUs (Intel Xeon).", "Together these used 2.0 vCPU-hours."]}}